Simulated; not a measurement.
{"formula": "Sn6AsTe3S2", "space_group": "C2/m", "property": "relaxed structure and formation energy", "method": {"name": "r²SCAN+rVV10", "program": "our DFT code"}, "notes": ["A learned potential took the relaxation's first steps, and DFT finished it. No distortion of lower symmetry was looked for, except any that an order of spins or orbitals brings, so the crystal may be unstable against one.", "The values with spin–orbit coupling rest on a further run, with no atom moved. All the others leave it out. In our tests on six compounds, our DFT code and VASP differed by 0.01 eV per atom on average in the coupling's effect on the formation energy.", "The hull is built from a list of measured and predicted phases of these elements, in the same method. Most of those were relaxed by a learned potential and then loosely by DFT, which in a few left the potential's cell as it was.", "The states at the Fermi level are averaged over about 0.1 eV.", "A label such as Sn1 counts that element's sites, in the structure's order.", "Our list of phases has no other structure of this formula, so none was compared."], "values": {"formation_energy_eV_per_atom": -0.269, "energy_above_hull_meV_per_atom": 62, "cohesive_energy_eV_per_atom": 3.4, "band_gap_eV": 0.0, "states_at_fermi_level_per_eV_per_atom": 0.3, "unenhanced_sommerfeld_coefficient_mJ_per_K2_per_mol_of_atoms": 0.7, "density_g_per_cm3": 6.23, "volume_Å3_per_atom": 27.41, "magnetic_order": "none", "formation_energy_with_spin_orbit_eV_per_atom": -0.258, "band_gap_with_spin_orbit_eV": 0.0, "states_at_fermi_level_with_spin_orbit_per_eV_per_atom": 0.3, "dimensions_of_bonding": 3, "is_polar": false, "nearest_neighbours_Å": {"Sn–As": 2.89, "Sn–S": 2.89, "Sn–Te": 3.08}, "neighbours": {"Sn1": "1 As at 2.90 Å, 2 S at 2.97 Å and 3 Te (2 at 3.08 and 1 at 3.13 Å) [SnAsS₂Te₃ octahedron, angles 86 to 94°]", "Sn2": "2 S at 2.89 and 2.91 Å, 1 As at 2.89 Å and 3 Te (2 at 3.12 and 1 at 3.17 Å) [SnS₂AsTe₃ octahedron, angles 86 to 95°]", "As": "6 Sn (4 at 2.89 and 2 at 2.90 Å)", "Te1": "6 Sn (4 at 3.12 and 2 at 3.13 Å)", "Te2": "6 Sn (2 at 3.08, 2 at 3.12 and 2 at 3.17 Å)", "S": "6 Sn (2 at 2.89, 2 at 2.91 and 2 at 2.97 Å)"}, "shortest_distances_of_other_pairs_Å": {"Sn–Sn": 3.95}, "lowest_mixture_of_other_formulas": [{"formula": "SnTe", "space_group": "Fm-3m", "share_of_atoms": 0.5, "formation_energy_eV_per_atom": -0.283, "structure_is_from": "the Materials Project"}, {"formula": "SnS", "space_group": "Pnma", "share_of_atoms": 0.333, "formation_energy_eV_per_atom": -0.522, "structure_is_from": "the Materials Project"}, {"formula": "SnAs", "space_group": "I4mm", "share_of_atoms": 0.167, "formation_energy_eV_per_atom": -0.094, "structure_is_by_analogy": true}], "energy_above_that_mixture_meV_per_atom": 62}, "structure": {"cell": {"a": 7.383, "b": 12.784, "c": 7.388, "beta": 109.37}, "sites": [["Sn", "4i", 0.2537, 0, 0.7727], ["Sn", "8j", 0.2396, 0.1652, 0.2223], ["As", "2a", 0, 0, 0], ["Te", "2d", 0, 0.5, 0.5], ["Te", "4h", 0, 0.1644, 0.5], ["S", "4g", 0, 0.3299, 0]], "relaxed_in": "r²SCAN+rVV10", "before_relaxation": {"source": "a calculated one from the Alexandria database", "space_group": "C2/m", "cell": {"a": 7.465, "b": 12.984, "c": 7.46, "beta": 109.52}, "sites": [["Sn", "4i", 0.2554, 0, 0.7743], ["Sn", "8j", 0.2398, 0.1656, 0.2222], ["As", "2a", 0, 0, 0], ["Te", "2d", 0, 0.5, 0.5], ["Te", "4h", 0, 0.1642, 0.5], ["S", "4g", 0, 0.3314, 0]]}}, "notes_on_the_results": {"notes": ["Through its 1 As, 3 Te and 2 S, each Sn shares edges with 12 Sn, and corners with 6 Sn (Sn–As/S/Te–Sn 178 to 180°).", "The formation energy is relative to grey Sn, grey As, trigonal Te and orthorhombic S₈.", "No moments survive from a start with parallel spins."], "on_the_method": {"known_error": "On compounds with a large volume per atom in our tests, it missed measured formation enthalpies by 0.06 eV per atom and volumes by 1.7% on average. Its competing phases and elements may have used any of our builds. Put on one zero, their energies agreed within 0.13 meV per atom in nine of ten, but about one magnetic run in fifty ended in another state."}}, "run_times": {"relaxation_and_ground_state": ["The learned potential PET-MAD, first guess at the structure, which DFT may not use (12 atoms): 16 s on 4 vCPUs (AMD EPYC).", "Our DFT code, r²SCAN+rVV10 single point (12 atoms, 3×3×3 k-mesh, spin-polarised): 15 s on 4 vCPUs (AMD EPYC).", "Our DFT code, r²SCAN+rVV10 single point, 3 runs (12 atoms): from 8 s (108 k-points, light settings) to 15 s (288 k-points) on 16 vCPUs (AMD EPYC), summing to 34 s.", "Our DFT code, r²SCAN+rVV10 relaxation, 2 runs (12 atoms): 13 s (5×5×5 k-mesh, 7 steps) and 34 s (288 k-points, 5 steps) on 16 vCPUs (AMD EPYC).", "Our DFT code, r²SCAN+rVV10 single point with band energies (12 atoms, 135 k-points, bands at 241 k-points): 39 s on 16 vCPUs (AMD EPYC).", "Our DFT code, r²SCAN+rVV10 single point with density of states (12 atoms, 63 k-points, 504-point k-mesh for the density of states): 20 s on 16 vCPUs (AMD EPYC).", "Our DFT code, r²SCAN+rVV10+SOC single point with density of states (12 atoms, 63 k-points, 504-point k-mesh for the density of states): 54 s on 16 vCPUs (AMD EPYC).", "Together these used 54 vCPU-minutes."]}}